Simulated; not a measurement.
{"formula": "C15H11CuN11", "space_group": "P-1", "property": "magnetic ground state among collinear orders", "method": {"name": "r²SCAN+rVV10", "program": "dft", "known_error": "On insulators without a U in our tests, it told rightly whether a magnet has a net moment or is an antiferromagnet in 124 of 135, missed measured ordered moments by 0.4 μB on average, and gave an order to 9 of 22 that really have none. Its competing phases and elements may have used any of our builds. Put on one zero, their energies agreed within 0.13 meV per atom in nine of ten, but about one magnetic run in fifty ended in another state."}, "notes": ["The moments are spins alone, and a site's is that within a sphere whose radius is about 0.4 of its atom's shortest bond.", "A label such as N1 counts that element's sites, in the structure's order.", "r²SCAN makes azides too stable beside N₂. So an azide can seem stable though the real one would release energy by giving off N₂.", "Without a U, the gap in r²SCAN+rVV10 of a compound with moments on an open d shell can be several times too narrow."], "caution": "Some of these results are doubtful; see the notes after them.", "values": {"magnetic_order": "ferromagnetic", "kind_of_order_is_decided_in_this_method": false, "net_moment_μB_per_formula_unit": 1.0, "magnetisation_T": 0.03, "site_moments_μB": {"Cu": 0.62, "N1": 0.05, "N2": 0.04, "N4": 0.04, "N6": 0.06, "N7": 0.03}, "list_of_orders": [{"order": "spins opposed in all of the Cu–Cu pairs at 4.07 Å, none at 7.62 Å and all at 7.91 Å", "energy_meV_per_magnetic_atom": -0.1}, {"order": "spins opposed in all of the Cu–Cu pairs at 4.07 Å, none at 7.62 Å and none at 7.91 Å", "energy_meV_per_magnetic_atom": -0.1}, {"order": "spins opposed in all of the Cu–Cu pairs at 4.07 Å, all at 7.62 Å and all at 7.91 Å", "energy_meV_per_magnetic_atom": -0.1}, {"order": "spins opposed in all of the Cu–Cu pairs at 4.07 Å, all at 7.62 Å and none at 7.91 Å", "energy_meV_per_magnetic_atom": -0.1}, {"order": "parallel spins", "energy_meV_per_magnetic_atom": 0}]}, "structure": {"cell": {"a": 8.086, "b": 10.216, "c": 11.188, "alpha": 109.49, "beta": 99.9, "gamma": 108.95}, "sites": [["Cu", "2i", -0.0045, 0.3942, 0.1252], ["C", "2i", 0.0438, 0.0557, 0.2408], ["C", "2i", 0.0473, 0.1545, 0.1795], ["C", "2i", 0.0859, 0.9746, 0.6944], ["C", "2i", 0.1779, 0.1956, 0.1082], ["C", "2i", 0.1983, 0.81, 0.7568], ["C", "2i", 0.2102, 0.9073, 0.6939], ["C", "2i", 0.2593, 0.498, 0.4834], ["C", "2i", 0.2773, 0.3476, -0.0023], ["C", "2i", 0.2947, 0.7081, 0.2808], ["C", "2i", 0.2992, 0.1278, 0.0799], ["C", "2i", 0.3382, 0.6694, 0.3926], ["C", "2i", 0.3998, 0.2843, 0.9653], ["C", "2i", 0.4111, 0.596, 0.5968], ["C", "2i", 0.4122, 0.1742, 0.0086], ["C", "2i", 0.491, 0.7671, 0.5064], ["N", "2i", 0.0721, 0.779, 0.8178], ["N", "2i", 0.0952, 0.2876, 0.6475], ["N", "2i", 0.137, 0.4092, 0.7276], ["N", "2i", 0.1664, 0.6083, 0.1629], ["N", "2i", 0.1648, 0.6872, 0.0893], ["N", "2i", 0.1708, 0.305, 0.0688], ["N", "2i", 0.1869, 0.5358, 0.8109], ["N", "2i", 0.2231, 0.5346, 0.3816], ["N", "2i", 0.2876, 0.8283, 0.1596], ["N", "2i", 0.3717, 0.8449, 0.2804], ["N", "2i", 0.4735, 0.2697, 0.3917], ["H", "2i", 0.091, 0.0519, 0.647], ["H", "2i", 0.1421, 0.0047, 0.2382], ["H", "2i", 0.1665, 0.3886, 0.475], ["H", "2i", 0.2897, 0.7529, 0.7592], ["H", "2i", 0.2619, 0.4342, 0.9669], ["H", "2i", 0.3172, 0.932, 0.6481], ["H", "2i", 0.3036, 0.04, 0.1126], ["H", "2i", 0.4398, 0.5663, 0.6804], ["H", "2i", 0.4164, 0.1235, 0.4849], ["H", "2i", 0.4831, 0.3203, 0.9067], ["H", "2i", 0.5089, 0.1248, 0.9849]], "relaxed_in": "r²SCAN+rVV10", "starting_structure": "a measured one from the Crystallography Open Database"}, "ground_state": {"method": "r²SCAN+rVV10", "program": "dft", "energy_above_hull_meV_per_atom": 294}, "notes_on_the_results": {"notes": ["By their coarse meshes of k-points, the list's energies can be several meV off.", "The lowest orders that were compared lie within 1 meV per magnetic atom of each other, so in this method the crystal would order only below about 10 K, if at all, unless other pairs of spins couple more strongly.", "The magnetic order is undecided, since the lowest states are too close to rank with confidence. One of them has opposed spins and no net moment, and the values are for another.", "No state is clearly lower than this one, of those found from 17 collinear starts. The list's distances and energies, per Cu, are from rougher runs with fewer k-points, on the structure relaxed from parallel spins. With the two compared states relaxed and with the full k-points, the lowest of them lies 0.1 meV per Cu below this state, which is too little to count. The list leaves out further states, from 0.0 up."]}}